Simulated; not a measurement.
{"formula": "BaSrCa2Sb2O", "space_group": "I4mm", "property": "dielectric response", "method": {"name": "r²SCAN perturbation theory for the field, and r²SCAN+rVV10 finite displacements for the vibrations, at 0 K", "program": "dft", "known_error": "In our tests against measurements, in r²SCAN, electronic permittivities of main-group and closed-shell compounds were typically 4% too high (65 crystals), and static ones under 20 were 4% off (85, mostly measured at room temperature)."}, "notes": ["In our tests on crystals that have gaps under 1.5 eV and no Pb or Bi, the electronic permittivity was up to 40% off.", "The indices and the reflectance, at normal incidence, hold well below the gap and above the vibrations, and the polarisability is by Clausius and Mossotti's relation. A single permittivity is a mean over directions, and the single index and the reflectance follow from the mean electronic permittivity. The principal indices are listed lowest first, and the birefringence is their spread.", "Tensors have x along a and y in the plane of a and b, and a Born tensor is that of the atom at its site's listed position, with a row for each direction of the field. An element's sites are numbered in the structure's order.", "The listed frequencies are harmonic, at Γ and transverse, with each degenerate set given once. Stability away from Γ wasn't calculated.", "The static permittivity is for a cell that keeps its shape, so it leaves out any part from a piezoelectric strain.", "The values leave out spin–orbit coupling.", "The remaining notes are on the crystal's structure and ground state.", "Without spin–orbit coupling, a narrow gap in r²SCAN+rVV10 of a compound of Sb, Te, Hg or Tl can be too wide as well as too narrow.", "With spin–orbit coupling a gap in r²SCAN+rVV10 is usually too narrow, so it needn't be nearer the real one than the gap without."], "caution": "Some of these results are doubtful; see the notes after them.", "structure": {"cell": {"a": 4.823, "c": 17.336}, "sites": [["Ba", "2a", 0, 0, 0], ["Sr", "2a", 0, 0, 0.3303], ["Ca", "4b", 0, 0.5, 0.1719], ["Sb", "2a", 0, 0, 0.5415], ["Sb", "2a", 0, 0, 0.8003], ["O", "2a", 0, 0, 0.1794]], "relaxed_in": "r²SCAN+rVV10", "starting_structure": "a calculated one from the Open Quantum Materials Database"}, "values": {"static_permittivity": 17.2, "electronic_permittivity": 7.68, "ionic_permittivity": 9.54, "refractive_index": 2.77, "principal_refractive_indices": [2.649, 2.83, 2.83], "birefringence": 0.18, "reflectance_below_the_gap": 0.221, "electronic_polarisability_Å3_per_formula_unit": 33.2, "static_permittivity_tensor": [[17.5, 0, 0], [0, 17.5, 0], [0, 0, 16.6]], "electronic_permittivity_tensor": [[8.01, 0, 0], [0, 8.01, 0], [0, 0, 7.02]], "born_charges_e": [{"site": "Ba", "mean": 2.48, "tensor": [[2.61, 0, 0], [0, 2.61, 0], [0, 0, 2.2]]}, {"site": "Sr", "mean": 2.41, "tensor": [[2.49, 0, 0], [0, 2.49, 0], [0, 0, 2.24]]}, {"site": "Ca", "mean": 2.25, "tensor": [[2.69, 0, 0], [0, 1.94, 0], [0, 0, 2.11]]}, {"site": "Sb1", "mean": -3.18, "tensor": [[-3.36, 0, 0], [0, -3.36, 0], [0, 0, -2.81]]}, {"site": "Sb2", "mean": -3.1, "tensor": [[-3.11, 0, 0], [0, -3.11, 0], [0, 0, -3.08]]}, {"site": "O", "mean": -3.11, "tensor": [[-3.27, 0, 0], [0, -3.27, 0], [0, 0, -2.78]]}], "infrared_active_frequencies_cm-1": [66, 93, 104, 109, 118, 122, 134, 169, 224, 274, 305], "permittivity_that_each_adds": [0.08, 1.89, 0.31, 2.07, 0.18, 0.45, 2.26, 0.0, 0.02, 1.75, 0.54], "other_optical_frequencies_cm-1": [160], "highest_polar_longitudinal_frequency_cm-1": 342}, "ground_state": {"method": "r²SCAN+rVV10", "program": "dft", "energy_above_hull_meV_per_atom": 4, "magnetic_order": "none"}, "notes_on_the_results": {"notes": ["The least direct gap is only 0.94 eV in r²SCAN+rVV10, whose gaps are usually too narrow, so the electronic permittivity and the figures that grow with it may be too large. In our tests r²SCAN's ε∞ was 7% above measurement in GaAs, but 29% in Cu₂O, whose band edge has d states.", "Of the 9.54 that the ions add to the mean permittivity, 2.26 comes from the vibration at 134 cm⁻¹ (kinetic energy 70% Ca and 26% Sb), 2.07 from that at 109 cm⁻¹ (33% Sr, 33% Sb and 24% Ba) and 1.89 from that at 93 cm⁻¹ (59% Ba and 34% Sb). The polar vibrations' mean frequency, weighted by what each adds and taken over inverse squares, is 124 cm⁻¹.", "The lowest optical vibration's kinetic energy is 50% Sb, 33% Ba and 15% Sr, and the highest one's 62% O and 36% Ca."]}, "run_times": {"this_property": ["r²SCAN+rVV10 finite-difference Γ-point phonons with their ground state (7 atoms, 147 k-points): 67 s on 16 vCPUs (AMD EPYC).", "r²SCAN DFPT permittivity and Born charges with their ground state (7 atoms, 147 k-points, 588-point k-mesh for the density and further k-points of its own for the field's response): 48 s on 16 vCPUs (AMD EPYC).", "Together these used 31 vCPU-minutes."]}}